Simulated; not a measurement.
{"formula": "CaLaAl3O7", "space_group": "P2_1", "property": "Seebeck coefficient against doping and temperature", "of": {"carriers": "holes"}, "method": {"name": "Boltzmann equation at a constant relaxation time, on r²SCAN's bands with spin–orbit coupling", "program": "The DFT code and BoltzTraP2 26.3.1", "known_error": "In our only tests with gaps over 1 eV in r²SCAN, on three oxides and TiCoSb, whose gaps reach 2.2 eV, it fell short of all 14 measured coefficients, typically by a third."}, "notes": ["BoltzTraP2 interpolated the bands from 96 k-points that symmetry leaves distinct, and misses further points near the edges by about 2 meV.", "Each mass is that of one parabolic band with as many holes and the same conductivity or Seebeck coefficient.", "The values without an axis are for grains of all orientations side by side. In so low a symmetry the axes are the conductivity's principal ones, which are found anew at each doping and temperature.", "While one sign of carrier conducts, the coefficient depends on how the relaxation time changes with energy, and not on its length. The second set of values has scattering in proportion to the density of states, which in doped crystals missed measurements by more, nearly always falling short, and sometimes had the wrong sign.", "Doping only moves the Fermi level in the static crystal's bands, which is crude at 10²¹ per cm³. Phonon drag and polarons are left out, and whether the crystal can be so doped or so heated isn't calculated.", "The remaining notes are on the crystal's structure and ground state.", "The gap in r²SCAN is typically 20 to 30% too narrow, by our tests."], "caution": "Some of these results are doubtful; see the notes after them.", "structure": {"cell": {"a": 5.158, "b": 7.807, "c": 7.796, "beta": 90.33}, "sites": [["Ca", "2a", 0.0209, 0, 0.4196], ["La", "2a", 0.0043, 0.6762, 0.0959], ["Al", "2a", 0.4636, 0.194, 0.5991], ["Al", "2a", 0.4579, 0.4813, 0.8853], ["Al", "2a", 0.5007, 0.8364, 0.757], ["O", "2a", 0.2064, 0.9734, 0.1057], ["O", "2a", 0.2004, 0.6922, 0.3877], ["O", "2a", 0.3109, 1.0043, 0.6728], ["O", "2a", 0.298, 0.4148, 0.0762], ["O", "2a", 0.3174, 0.233, 0.4002], ["O", "2a", 0.3061, 0.6799, 0.8534], ["O", "2a", 0.3183, 0.3487, 0.7311]], "relaxed_in": "r²SCAN", "starting_structure": "a calculated one from the Materials Project"}, "values": {"net_doping_per_cm3": [1e+18, 1e+19, 1e+20, 1e+21], "seebeck_coefficient_microvolt_per_K": {"300 K": [716, 518, 321, 138], "600 K": [793, 594, 396, 202], "900 K": [835, 637, 439, 242]}, "seebeck_coefficient_with_scattering_by_density_of_states_microvolt_per_K": {"300 K": [654, 456, 261, 85], "600 K": [746, 547, 350, 158], "900 K": [799, 601, 403, 209]}, "seebeck_coefficient_by_axis_microvolt_per_K": {"best conducting": {"300 K": [721, 522, 325, 138], "600 K": [786, 587, 389, 192], "900 K": [822, 623, 425, 227]}, "second": {"300 K": [692, 494, 296, 116], "600 K": [789, 591, 393, 204], "900 K": [845, 647, 449, 255]}, "third": {"300 K": [744, 546, 352, 175], "600 K": [828, 630, 432, 237], "900 K": [868, 670, 472, 274]}}, "conductivity_over_relaxation_time_1e18_per_ohm_m_s": {"300 K": [0.0041, 0.041, 0.4, 3.4], "600 K": [0.0025, 0.025, 0.25, 2.3], "900 K": [0.0018, 0.018, 0.18, 1.7]}, "conductivity_over_relaxation_time_by_axis_1e18_per_ohm_m_s": {"best conducting": {"300 K": [0.0079, 0.079, 0.78, 6.7], "600 K": [0.0048, 0.048, 0.48, 4.3], "900 K": [0.0032, 0.032, 0.32, 2.9]}, "second": {"300 K": [0.003, 0.03, 0.29, 2.1], "600 K": [0.0016, 0.016, 0.16, 1.4], "900 K": [0.0012, 0.012, 0.12, 1.1]}, "third": {"300 K": [0.0014, 0.014, 0.14, 1.3], "600 K": [0.0012, 0.012, 0.12, 1.1], "900 K": [0.00096, 0.0096, 0.096, 0.93]}}, "fermi_level_below_the_valence_band_top_eV": {"300 K": [-0.16, -0.1, -0.04, 0.04], "600 K": [-0.38, -0.26, -0.14, -0.01], "900 K": [-0.62, -0.44, -0.26, -0.07]}, "conductivity_mass_in_electron_masses": {"300 K": [6.8, 6.8, 7.0, 8.3], "600 K": [11, 11, 11, 12], "900 K": [16, 16, 16, 17]}, "seebeck_mass_in_electron_masses": {"300 K": [5.6, 5.6, 5.6, 5.5], "600 K": [5.1, 5.1, 5.1, 4.9], "900 K": [4.7, 4.7, 4.7, 4.6]}, "highest_power_factor_over_relaxation_time_1e10_W_per_m_K2_s": {"300 K": 6.8, "600 K": 9.2, "900 K": 9.7}, "doping_at_that_power_factor_per_cm3": {"300 K": 6e+20, "600 K": 1e+21, "900 K": 1e+21}, "seebeck_coefficient_at_that_power_factor_microvolt_per_K": {"300 K": 172, "600 K": 202, "900 K": 242}, "gap_of_these_bands_eV": 5.0}, "ground_state": {"method": "r²SCAN", "program": "dft", "energy_above_hull_meV_per_atom": 10, "magnetic_order": "none"}, "notes_on_the_results": {"notes": ["The holes are so heavy that they may hop rather than move in bands, which the calculation assumes.", "The bands have a gap of 5.00 eV, against a gap of 5.01 eV without spin–orbit coupling. r²SCAN puts empty f bands too low and filled ones too high, so these results would be unreliable if the narrow f bands of La lay near a band edge, which this calculation doesn't tell.", "Within 0.3 eV of their top, the valence bands have maxima at the zone-boundary point k = (0.5, 0, −0.5) (one valley), at the zone-boundary point k = (0.5, 0.5, −0.5) (one valley, 0.04 eV lower), at the zone-boundary point k = (0.5, 0, 0) (one valley, in one spin–orbit branch, 0.08 eV lower), at the zone-boundary point k = (0.5, 0, 0) (one valley, 0.22 eV lower) and further off at other points. Here k is in the reciprocal axes of the conventional cell. Valleys with a barrier of under 15 meV between them count as one. Where the coupling parts the spins, a valley that is named for a point may lie beside it.", "The highest power factor is sought among the dopings of 10¹⁷ to 10²¹ per cm³ that give the coefficient the carriers' own sign, and leave the Fermi level within 0.5 eV of the gap. At 600 and 900 K it is still rising at one of those limits."]}, "run_times": {"this_property": ["r²SCAN+SOC single point with band energies, 3 runs (24 atoms, 36 k-points): from 33 s (bands at 18 k-points) to 80 s (bands at 74 k-points) on 16 vCPUs (AMD EPYC), summing to 2.7 min.", "BoltzTraP2, band interpolation and Boltzmann transport (24 atoms, 64 bands, 96 irreducible k-points): 10 s on 4 vCPUs (Intel Xeon).", "BoltzTraP2, band interpolation and search for valleys (24 atoms, 64 bands, 96 irreducible k-points): 2 s on 4 vCPUs (Intel Xeon).", "Together these used 43 vCPU-minutes."]}}